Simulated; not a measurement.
{"formula": "KHgAsSe3", "space_group": "P2_1/m", "property": "Bader charges", "method": {"name": "r²SCAN+rVV10, with Bader's analysis of the density", "program": "our DFT code", "known_error": "In our tests on over 100 crystals, our DFT code's and VASP's mean charges of an element differed by 0.01 e in the median, and by about 0.3 e at most, in perchlorates, where our DFT code's match a calculation with all the electrons."}, "notes": ["Sites are numbered by element in the order of the structure's list, and are given only where an element's atoms differ by 0.05 e or more.", "A Bader charge is not an oxidation state: in a salt it's usually smaller, and in an alloy it also counts how the atoms share the space.", "Our own script averages the atoms' charges, and gives any maximum of the density on a bond between two like atoms of a non-metal or metalloid to those atoms.", "The values leave out spin–orbit coupling.", "The remaining notes are on the crystal's structure and ground state.", "Without spin–orbit coupling, a narrow gap in r²SCAN+rVV10 of a compound of Sb, Te, Hg or Tl can be too wide as well as too narrow."], "caution": "The crystal's structure or ground state is in some doubt; see the notes after the results.", "structure": {"cell": {"a": 7.766, "b": 4.075, "c": 10.715, "beta": 107.58}, "sites": [["K", "2e", 0.2733, 0.25, 0.3021], ["Hg", "2e", 0.1032, 0.25, 0.631], ["As", "2e", 0.6841, 0.25, 0.1095], ["Se", "2e", 0.0818, 0.25, 0.8718], ["Se", "2e", 0.5642, 0.25, 0.8773], ["Se", "2e", 0.7396, 0.25, 0.4527]], "relaxed_in": "r²SCAN+rVV10", "starting_structure": "a calculated one from the Alexandria database"}, "values": {"mean_charges_e": {"K": 0.82, "Hg": 0.35, "As": 0.65, "Se": -0.61}, "charges_of_unlike_sites_e": {"Se1": -0.51, "Se2": -0.58, "Se3": -0.72}, "mean_basin_volumes_Å3": {"K": 21.5, "Hg": 23.8, "As": 18.5, "Se": 32.6}}, "ground_state": {"method": "r²SCAN+rVV10", "program": "our DFT code", "energy_above_hull_meV_per_atom": 50, "magnetic_order": "none"}, "notes_on_the_results": {"notes": ["The remaining notes are on the crystal's structure and ground state.", "The crystal's relaxation moved far from the starting structure."]}, "run_times": {"this_property": ["Our DFT code, r²SCAN+rVV10 single point with Bader charges (12 atoms, 120 k-points): 9 s on 16 vCPUs (Intel Xeon)."]}}